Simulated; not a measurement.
{"formula": "SrSnSiS4", "space_group": "P2_1/m", "property": "Seebeck coefficient against doping and temperature", "of": {"carriers": "holes"}, "method": {"name": "Boltzmann equation at a constant relaxation time, on r²SCAN's bands with spin–orbit coupling", "program": "The DFT code and BoltzTraP2 26.3.1", "known_error": "In our only tests with gaps over 1 eV in r²SCAN, on three oxides and TiCoSb, whose gaps reach 2.2 eV, it fell short of all 14 measured coefficients, typically by a third. Our checks add no k-points between the lines that a note describes, so a value can occasionally be off by several times what they show, above all where many bands cross near an edge, as in a supercell."}, "notes": ["Each mass is that of one parabolic band with as many holes and the same conductivity or Seebeck coefficient.", "The values without an axis are for grains of all orientations side by side. In so low a symmetry the axes are the conductivity's principal ones, which are found anew at each doping and temperature.", "While one sign of carrier conducts, the coefficient depends on how the relaxation time changes with energy, and not on its length. The second set of values has scattering in proportion to the density of states, which in doped crystals missed measurements by more, nearly always falling short, and sometimes had the wrong sign.", "Doping only moves the Fermi level in the static crystal's bands, which is crude at 10²¹ per cm³. Phonon drag and polarons are left out, and whether the crystal can be so doped or so heated isn't calculated.", "The remaining notes are on the crystal's structure and ground state.", "The gap in r²SCAN is typically 20 to 30% too narrow, by our tests."], "caution": "Some of these results are doubtful; see the notes after them.", "values": {"net_doping_per_cm3": [1e+18, 1e+19, 1e+20, 1e+21], "seebeck_coefficient_microvolt_per_K": {"300 K": [544, 348, 171, 80], "600 K": [675, 477, 287, 132], "900 K": [746, 548, 352, 171]}, "seebeck_coefficient_with_scattering_by_density_of_states_microvolt_per_K": {"300 K": [477, 281, 101, -18], "600 K": [580, 382, 189, 29], "900 K": [650, 452, 256, 77]}, "seebeck_coefficient_by_axis_microvolt_per_K": {"best conducting": {"300 K": [550, 354, 178, 88], "600 K": [688, 490, 299, 142], "900 K": [754, 556, 360, 177]}, "second": {"300 K": [543, 347, 169, 70], "600 K": [663, 466, 274, 113], "900 K": [727, 529, 333, 150]}, "third": {"300 K": [530, 334, 154, 65], "600 K": [656, 458, 269, 126], "900 K": [748, 550, 356, 189]}}, "conductivity_over_relaxation_time_1e18_per_ohm_m_s": {"300 K": [0.029, 0.29, 2.6, 16], "600 K": [0.019, 0.19, 1.8, 13], "900 K": [0.013, 0.13, 1.2, 10]}, "conductivity_over_relaxation_time_by_axis_1e18_per_ohm_m_s": {"best conducting": {"300 K": [0.043, 0.43, 4.0, 28], "600 K": [0.03, 0.3, 2.9, 23], "900 K": [0.021, 0.21, 2.1, 18]}, "second": {"300 K": [0.029, 0.28, 2.6, 15], "600 K": [0.018, 0.18, 1.7, 11], "900 K": [0.011, 0.11, 1.1, 8.3]}, "third": {"300 K": [0.016, 0.15, 1.3, 6.2], "600 K": [0.0088, 0.087, 0.81, 5.2], "900 K": [0.0056, 0.056, 0.54, 4.2]}}, "fermi_level_below_the_valence_band_top_eV": {"300 K": [-0.1, -0.04, 0.04, 0.16], "600 K": [-0.27, -0.15, -0.03, 0.12], "900 K": [-0.49, -0.31, -0.13, 0.07]}, "conductivity_mass_in_electron_masses": {"300 K": [0.97, 0.98, 1.1, 1.7], "600 K": [1.5, 1.5, 1.6, 2.2], "900 K": [2.2, 2.2, 2.3, 2.8]}, "seebeck_mass_in_electron_masses": {"300 K": [1.5, 1.5, 1.6, 2.8], "600 K": [2.0, 2.0, 2.1, 2.5], "900 K": [2.4, 2.4, 2.4, 2.5]}, "highest_power_factor_over_relaxation_time_1e10_W_per_m_K2_s": {"300 K": 10, "600 K": 23, "900 K": 30}, "doping_at_that_power_factor_per_cm3": {"300 K": 1e+21, "600 K": 7e+20, "900 K": 9e+20}, "seebeck_coefficient_at_that_power_factor_microvolt_per_K": {"300 K": 80, "600 K": 150, "900 K": 177}, "with_a_coefficient_of_at_least_100_microvolt_per_K": {"highest_power_factor_over_relaxation_time_1e10_W_per_m_K2_s": {"300 K": 9.1}, "doping_at_that_power_factor_per_cm3": {"300 K": 4e+20}, "seebeck_coefficient_at_that_power_factor_microvolt_per_K": {"300 K": 101}}, "gap_of_these_bands_eV": 2.28}, "structure": {"cell": {"a": 6.546, "b": 6.534, "c": 8.404, "beta": 107.64}, "sites": [["Sr", "2e", 0.2242, 0.25, 0.0427], ["Sn", "2e", 0.2343, 0.25, 0.5496], ["Si", "2e", 0.7807, 0.25, 0.2152], ["S", "2e", 0.5725, 0.25, 0.3601], ["S", "2e", 0.6455, 0.25, 0.9542], ["S", "4f", -0.0033, -0.0004, 0.7177]], "relaxed_in": "r²SCAN", "starting_structure": "a calculated one from the Alexandria database"}, "ground_state": {"method": "r²SCAN", "program": "dft", "energy_above_hull_meV_per_atom": 44, "magnetic_order": "none"}, "notes_on_the_results": {"notes": ["The bands have a gap of 2.28 eV, against a gap of 2.31 eV without spin–orbit coupling.", "Within 0.3 eV of their top, the valence bands have maxima at a point near k = (0, 0.4, 0.5) (2 valleys). Here k is in the reciprocal axes of the conventional cell. Valleys with a barrier of under 15 meV between them count as one. Where two bands cross, the interpolation can make the crossing look like a valley.", "The sums count the calculated bands' states within 1.2 eV of the band edges, with BoltzTraP2's limit on the Fermi function's argument (fd._FD_XMAX) set to 60. For the second set, our script finds the mean squared velocity at each energy in bins of 0.005 meV, on up to eight randomly shifted k-meshes.", "BoltzTraP2 interpolated the bands from 3,929 k-points that symmetry leaves distinct, and misses further points near the edges by about 1 meV. The crystal's lattice planes lie up to 8.0 Å apart, so each k-point near a band edge was put on a line of 16 across the zone, at right angles to those planes. As a check, the sums were repeated with lines of half as many, and with a Fourier series that is smoother from one line to the next, each time with other random shifts. That changes the given tables of Seebeck coefficients and conductivities by 3% or less, with a coefficient's size taken as at least 86 μV/K and at most 500.", "The highest power factor is sought among the dopings of 10¹⁷ to 10²¹ per cm³ that give the coefficient the carriers' own sign, and leave the Fermi level within 0.5 eV of the gap. At 300 K it is still rising at one of those limits. At 300 K its coefficient is under 100 μV/K in size, so the carriers' own conduction of heat would leave a poor thermoelectric."]}, "run_times": {"this_property": ["r²SCAN+SOC single point with band energies, 4 runs (14 atoms, 30 k-points): from 14 s (bands at 12 k-points) to 1.8 min (bands at 195 k-points) on 16 vCPUs (Intel Xeon), summing to 4.4 min.", "r²SCAN+SOC single point with band energies, 15 runs (14 atoms, 30 k-points): from 83 s (bands at 234 k-points) to 6.0 min (bands at 235 k-points) on 16 vCPUs (Intel Xeon), summing to 45 min.", "BoltzTraP2, band interpolation and Boltzmann transport (14 atoms, 13 bands, 3,929 irreducible k-points): 4.0 min on 16 vCPUs (AMD EPYC).", "BoltzTraP2, band interpolation and Boltzmann transport, 2 runs (14 atoms, 13 bands): 84 s (1,973 irreducible k-points) and 1.9 min (3,929 irreducible k-points) on 4 vCPUs (AMD EPYC).", "BoltzTraP2, band interpolation and search for valleys (14 atoms, 13 bands, 419 irreducible k-points): 12 s on 4 vCPUs (AMD EPYC).", "Together these used 15 vCPU-hours."]}}